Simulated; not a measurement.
{"formula": "WO3", "space_group": "P6/mmm", "property": "Bader charges", "method": {"name": "r²SCAN, with Bader's analysis of the density", "program": "our DFT code", "known_error": "In our tests on over 100 crystals, our DFT code's and VASP's mean charges of an element differed by 0.01 e in the median, and by about 0.3 e at most, in perchlorates, where our DFT code's match a calculation with all the electrons."}, "notes": ["A Bader charge is not an oxidation state: in a salt it's usually smaller, and in an alloy it also counts how the atoms share the space.", "Our own script averages the atoms' charges, and gives any maximum of the density on a bond between two like atoms of a non-metal or metalloid to those atoms.", "The values leave out spin–orbit coupling."], "caution": "The crystal's structure or ground state is in some doubt; see the notes after the results.", "values": {"mean_charges_e": {"W": 3.24, "O": -1.08}, "mean_basin_volumes_Å3": {"W": 8.6, "O": 14.5}}, "structure": {"cell": {"a": 7.381, "c": 3.797}, "sites": [["W", "3f", 0.5, 0, 0], ["O", "3g", 0.5, 0, 0.5], ["O", "6l", 0.2142, 0.4284, 0]], "relaxed_in": "r²SCAN", "starting_structure": "a calculated one from the Materials Project"}, "ground_state": {"method": "r²SCAN", "program": "our DFT code", "energy_above_hull_meV_per_atom": 48, "magnetic_order": "none"}, "notes_on_the_results": {"notes": ["The basins leave out 13% of the cell, where the density is under 0.001 electrons per bohr³.", "The remaining notes are on the crystal's structure and ground state.", "The crystal lies 48 meV per atom above another structure of this formula, a measured one (COD 2106293) in space group P-1.", "At its size, the gap in r²SCAN is typically 20 to 40% too narrow, by our tests, and can be under half the real one."]}, "run_times": {"this_property": ["Our DFT code, r²SCAN single point with Bader charges (12 atoms, 250 k-points): 16 s on 4 vCPUs (AMD EPYC)."]}}